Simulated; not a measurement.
{"formula": "Yb(SeO3)F", "space_group": "P2_1/c", "property": "electric field gradients and quadrupole couplings", "method": {"name": "r²SCAN", "program": "dft", "known_error": "In our tests on 74 crystals, none a known magnet or with a U, 83 quadrupole couplings lay typically 10% from the measured ones, but small ones can be far off, and in four salts with nearly degenerate d orbitals Fe's Mössbauer splittings were mostly 1.6 to 3 times too large."}, "notes": ["The gradients are for atoms at rest. Vzz is the tensor's principal value of largest size. A coupling is the size of eQVzz/h, for the isotope's tabulated quadrupole moment Q (Stone, IAEA, INDC(NDS)-0833, 2021). A site's number counts its element's sites in the structure's order.", "Spin–orbit coupling is left out, which can move the gradients at and beside Yb. In our tests it moved some heavy elements' by next to nothing, and Bi's in Bi₂Se₃ by over half.", "The gradients are those of the magnetic state, whose order, uneven filling of the orbitals or slight distortion can give a site a gradient or an asymmetry that the structure's symmetry forbids. Where it makes a site's atoms differ, the largest is given. An NQR line leaves out the hyperfine field of that order, which would split it.", "The remaining notes are on the crystal's structure and ground state.", "r²SCAN binds trivalent Yb too weakly, by about 0.6 eV for each Yb atom beyond its usual error, and divalent YbCl₂ by 0.4, in our tests against measurement. It also puts Yb's filled 4f levels too high, which narrows the gap of a compound of divalent Yb or closes it.", "Beside the open 4f shell of trivalent Ce, Eu or Yb, the gap in r²SCAN usually opens at the 4f levels, and was 4 to 8 times too narrow in our tests on five oxides.", "r²SCAN can choose the wrong magnetic order, or give one to a crystal that really has none."], "caution": "Some of these results are doubtful; see the notes after them.", "structure": {"cell": {"a": 6.512, "b": 6.893, "c": 7.083, "beta": 98.63}, "sites": [["Yb", "4e", 0.1378, 0.1364, 0.3256], ["Se", "4e", 0.353, 0.6188, 0.2896], ["O", "4e", 0.1776, 0.6941, 0.7792], ["O", "4e", 0.1745, 0.0295, 0.6469], ["O", "4e", 0.4828, 0.1845, 0.3615], ["F", "4e", 0.1632, 0.1205, 0.0243]], "relaxed_in": "r²SCAN", "starting_structure": "a calculated one from the Materials Project"}, "values": {"sites": {"Yb": {"Vzz_1e21_V_per_m2": null}, "Se": {"Vzz_1e21_V_per_m2": -36.1, "asymmetry": 0.2}, "O1": {"Vzz_1e21_V_per_m2": 13.6, "asymmetry": 0.33, "Vzz_axis": "towards a neighbouring Se", "isotope": "17O", "quadrupole_coupling_size_MHz": 8.42, "highest_NQR_line_MHz": 2.47}, "O2": {"Vzz_1e21_V_per_m2": 12.9, "asymmetry": 0.15, "Vzz_axis": "towards a neighbouring Se", "isotope": "17O", "quadrupole_coupling_size_MHz": 7.98, "highest_NQR_line_MHz": 2.38}, "O3": {"Vzz_1e21_V_per_m2": 12.8, "asymmetry": 0.18, "Vzz_axis": "towards a neighbouring Se", "isotope": "17O", "quadrupole_coupling_size_MHz": 7.91, "highest_NQR_line_MHz": 2.36}, "F": {"Vzz_1e21_V_per_m2": 4.29, "asymmetry": 0.53}}}, "ground_state": {"method": "r²SCAN", "program": "dft", "energy_above_hull_meV_per_atom": 0, "magnetic_order": "ferromagnetic", "kind_of_order_is_decided_in_this_method": false}, "notes_on_the_results": {"notes": ["In 10²¹ V/m², Vzz comes out as +8.31 (asymmetry 0.86) at Yb. That isn't given as a value, since the f shell may be partly filled, and this calculation can't be relied on for which of its orbitals are filled.", "By Löwdin's projections, O1's p orbital along the axis of Vzz holds 1.40 electrons, and the two across it 1.78 each on average; O2's p orbital along the axis of Vzz holds 1.41 electrons, and the two across it 1.77 each on average; O3's p orbital along the axis of Vzz holds 1.41 electrons, and the two across it 1.77 each on average. These counts move charge from anions to cations, so they compare only between sites with like neighbours, and to about 0.03 electron. In our tests such counts followed large changes of a gradient, but not always those of about 10%.", "Where the asymmetry is near 1, Vzz's sign and axis say little.", "The remaining notes are on the crystal's structure and ground state.", "The magnetic order is undecided, since the lowest states are too close to rank with confidence.", "The gap depends on the order: in r²SCAN and on the same k-points, another state, with opposed spins and no net moment, has a gap that is 0.09 eV wider."]}, "run_times": {"this_property": ["r²SCAN single point with electric field gradients (24 atoms, 126 k-points, spin-polarised): 2.2 min on 16 vCPUs (AMD EPYC).", "r²SCAN single point (24 atoms, 126 k-points, spin-polarised): 2.6 min on 16 vCPUs (AMD EPYC).", "Together these used 76 vCPU-minutes."]}}